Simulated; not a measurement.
{"material": "amorphous La₀.₇Lu₀.₃O₁.₀₉N₀.₂₇ on GaN", "family": "amorphous insulators on GaN and silicon carbide", "design": {"channel": "GaN", "host": "La", "guest": "Lu", "share": 0.3, "nitrogen": 0.2}, "what": "one cell of amorphous La₀.₇Lu₀.₃O₁.₀₉N₀.₂₇", "formula": "La28Lu12N10O45", "method": "Quenched from the melt with the learned potential PET-MAD, which also gave the vibrations, and relaxed with its cell in r²SCAN (our DFT code). The gap with vibrations is from one snapshot, so its difference from the gap at rest is noisy. A gap is at Γ. It passes over one filled level for every 20 anions, and up to as many empty ones that are spread over fewer than ten atoms. The optical permittivity is from r²SCAN in VASP.", "check_against_measurements": {"summary": "Barriers for holes were compared with 18 photoemission values from three groups, mostly of simple oxides on GaN. A change of insulator within one group's values was 0.63 eV off, against 1.03 eV for predicting no change, but among the metal oxides alone it was hardly better than predicting no change. Barriers for electrons failed the same check (1.6 eV off, no better than no change), and oxynitrides, the interface's own dipole and the other properties are unchecked.", "properties": {"barrier for holes": {"bar": "missed, with an error in a change of 0.63 eV, where 0.5 was allowed and predicting no change gives 1.03", "least_change_taken_as_resolved": "0.65 eV"}}, "failed": {"barrier for electrons": "an error in a change of 1.63 eV, against a bar of 0.50 and 1.60 for predicting no change"}}, "known_limit": "Against 12 measured cases on GaN and SiC, ten of this method's conduction edges were within about 0.8 eV, as often high as low. MgO's was about 3 eV too low, and that of an oxide of Al and Ti 1.5 eV too high. So a change in the barrier for electrons between insulators was no better than predicting none.", "caveats": ["By our own rule, a cell is partly crystallised if its cations' strongest Bragg peak is over half a perfect crystal's. Glassy ones have 0.15 to 0.4 of it, and some lie between.", "The hybrid's gaps of these glasses can miss those of real films by about 2 eV either way. Silica's is 9.9 eV against a measured 8.9 (Afanas'ev and Stesmans, 2000), and MgO's barriers on GaN are 2.3 eV for holes and 0.1 for electrons, against a measured 1.2 and 2.8 (Supardan and colleagues, 2019)."], "quench_ps": 14.4, "partly_crystallised": false, "density_g_cm3": 6.895, "optical_permittivity_zz": 4.655, "gap_ev": {"r2scan": 2.525, "hse06": 3.29, "dielectric_dependent_pbe0": 3.751, "dielectric_dependent_pbe0_with_vibrations": 3.691}, "cations": {"La": {"anions_around": 5.857, "median_bond_angstrom": 2.468}, "Lu": {"anions_around": 5.25, "median_bond_angstrom": 2.21}}, "largest_force_left_ev_angstrom": 0.046, "structure_from_learned_potential": {"lattice_angstrom": [[11.785, 0.0, 0.0], [0.0, 11.785, 0.0], [0.0, 0.0, 11.785]], "sites_fractional": [["La", 0.2667, 0.6848, 0.8748], ["La", 0.0977, 0.2713, 0.4664], ["O", 0.2684, 0.2063, 0.5307], ["La", 0.6135, 0.9153, 0.7047], ["O", 0.2109, 0.0531, 0.9702], ["N", 0.0718, 0.603, 0.3445], ["O", 0.7506, 0.0643, 0.4567], ["La", 0.1802, 0.6995, 0.196], ["O", 0.8119, 0.3371, 0.8973], ["Lu", 0.1745, 0.424, 0.9424], ["N", 0.6773, 0.5983, 0.8257], ["O", 0.8414, 0.8194, 0.9919], ["La", 0.13, 0.9322, 0.5306], ["Lu", 0.1695, 0.134, 0.8175], ["O", 0.5322, 0.1395, 0.9469], ["O", 0.1076, 0.7978, 0.9707], ["O", 0.5429, 0.9028, 0.2195], ["N", 0.3846, 0.5851, 0.5378], ["O", 0.0085, 0.0822, 0.4633], ["Lu", 0.4358, 0.2987, 0.9256], ["La", 0.6673, 0.8989, 0.3743], ["O", 0.9908, 0.7973, 0.5388], ["La", 0.1676, 0.2498, 0.1774], ["O", 0.2979, 0.875, 0.1667], ["La", 0.0732, 0.6413, 0.6408], ["O", 0.3413, 0.1825, 0.7877], ["Lu", 0.2311, 0.5328, 0.4198], ["O", 0.6699, 0.5139, 0.5473], ["O", 0.0372, 0.362, 0.0518], ["Lu", 0.9794, 0.6792, 0.9527], ["La", 0.4041, 0.9892, 0.929], ["La", 0.3674, 0.9856, 0.3189], ["La", 0.9481, 0.3899, 0.753], ["La", 0.8438, 0.4396, 0.474], ["N", 0.7737, 0.4807, 0.1299], ["O", 0.4684, 0.3222, 0.5786], ["O", 0.4164, 0.9409, 0.7396], ["La", 0.6831, 0.1907, 0.8332], ["O", 0.5746, 0.6585, 0.0742], ["O", 0.8432, 0.0848, 0.9186], ["O", 0.483, 0.1336, 0.4109], ["La", 0.1187, 0.9618, 0.1239], ["La", 0.8805, 0.0826, 0.6066], ["La", 0.3895, 0.4694, 0.1609], ["N", 0.8514, 0.2852, 0.6015], ["O", 0.3988, 0.7868, 0.9764], ["N", 0.1164, 0.3034, 0.8047], ["La", 0.2741, 0.3706, 0.6757], ["O", 0.5811, 0.3575, 0.8274], ["O", 0.6148, 0.1081, 0.6644], ["O", 0.3429, 0.4549, 0.843], ["O", 0.0653, 0.0271, 0.7094], ["O", 0.5471, 0.3814, 0.0564], ["La", 0.7275, 0.9785, 0.065], ["La", 0.526, 0.504, 0.6977], ["Lu", 0.6683, 0.3444, 0.1988], ["N", 0.3686, 0.6412, 0.2702], ["O", 0.2342, 0.5689, 0.0504], ["O", 0.8981, 0.5447, 0.6293], ["O", 0.2966, 0.3224, 0.0437], ["O", 0.2167, 0.7679, 0.6838], ["La", 0.6452, 0.2355, 0.5049], ["Lu", 0.5601, 0.7219, 0.9062], ["La", 0.9452, 0.7641, 0.353], ["La", 0.5398, 0.5974, 0.4114], ["Lu", 0.3992, 0.2986, 0.4095], ["O", 0.4477, 0.6863, 0.7671], ["O", 0.6051, 0.8965, 0.9041], ["O", 0.3292, 0.9239, 0.5056], ["O", 0.9929, 0.3041, 0.3075], ["N", 0.8075, 0.9295, 0.2391], ["O", 0.5236, 0.4009, 0.3149], ["O", 0.8062, 0.9138, 0.7017], ["O", 0.9628, 0.6604, 0.1345], ["La", 0.7569, 0.6871, 0.1471], ["La", 0.8738, 0.1248, 0.2985], ["La", 0.7767, 0.682, 0.6759], ["Lu", 0.3847, 0.7639, 0.6108], ["N", 0.1304, 0.4476, 0.5617], ["O", 0.9371, 0.7285, 0.7812], ["O", 0.5733, 0.7918, 0.5523], ["O", 0.0037, 0.1237, 0.1308], ["N", 0.2578, 0.3757, 0.3191], ["O", 0.7274, 0.7028, 0.3444], ["La", 0.4055, 0.0975, 0.6151], ["La", 0.9704, 0.4734, 0.2016], ["O", 0.2251, 0.089, 0.2574], ["La", 0.9434, 0.9155, 0.8427], ["Lu", 0.6848, 0.4592, 0.9545], ["Lu", 0.9024, 0.2291, 0.0216], ["Lu", 0.4454, 0.7668, 0.1523], ["O", 0.0832, 0.559, 0.8503], ["O", 0.0997, 0.867, 0.3082], ["O", 0.751, 0.3006, 0.3558], ["O", 0.7621, 0.193, 0.1305]]}, "structure_after_r2scan": {"lattice_angstrom": [[11.834, -0.229, 0.084], [-0.229, 11.835, -0.136], [0.084, -0.136, 11.784]], "sites_fractional": [["La", 0.2751, 0.6696, 0.8766], ["La", 0.095, 0.2794, 0.4678], ["O", 0.2623, 0.2036, 0.5295], ["La", 0.6112, 0.9145, 0.706], ["O", 0.1985, 0.045, 0.9583], ["N", 0.0712, 0.6045, 0.346], ["O", 0.7474, 0.0679, 0.4592], ["La", 0.1819, 0.6997, 0.1934], ["O", 0.8086, 0.3326, 0.899], ["Lu", 0.1676, 0.4196, 0.9455], ["N", 0.6843, 0.5946, 0.8329], ["O", 0.8592, 0.8254, 0.9912], ["La", 0.1288, 0.9525, 0.5049], ["Lu", 0.1639, 0.1368, 0.8124], ["O", 0.5054, 0.1362, 0.9486], ["O", 0.1259, 0.7875, 0.984], ["O", 0.5411, 0.8997, 0.2357], ["N", 0.3884, 0.583, 0.5377], ["O", 0.9999, 0.0909, 0.4546], ["Lu", 0.4257, 0.2968, 0.9228], ["La", 0.6722, 0.8946, 0.3791], ["O", 0.0031, 0.8052, 0.5364], ["La", 0.1619, 0.2506, 0.1819], ["O", 0.3052, 0.881, 0.1578], ["La", 0.0759, 0.6486, 0.6356], ["O", 0.3319, 0.1932, 0.7807], ["Lu", 0.2356, 0.537, 0.4176], ["O", 0.6687, 0.5171, 0.55], ["O", 0.0338, 0.3573, 0.0551], ["Lu", 0.9865, 0.6846, 0.9538], ["La", 0.3877, 0.9755, 0.9343], ["La", 0.3707, 0.9903, 0.3162], ["La", 0.9443, 0.3959, 0.7532], ["La", 0.8481, 0.4421, 0.47], ["N", 0.7702, 0.4799, 0.1341], ["O", 0.4683, 0.3246, 0.5803], ["O", 0.4173, 0.9437, 0.7409], ["La", 0.6701, 0.1813, 0.8521], ["O", 0.5773, 0.6619, 0.0808], ["O", 0.8474, 0.083, 0.9051], ["O", 0.4821, 0.1399, 0.4129], ["La", 0.1159, 0.9604, 0.1241], ["La", 0.8775, 0.089, 0.6071], ["La", 0.3881, 0.4692, 0.1626], ["N", 0.8581, 0.291, 0.5914], ["O", 0.4064, 0.7766, 0.9787], ["N", 0.1054, 0.3026, 0.8039], ["La", 0.2698, 0.3755, 0.6747], ["O", 0.5782, 0.3512, 0.8273], ["O", 0.618, 0.1098, 0.6713], ["O", 0.3412, 0.4579, 0.8441], ["O", 0.0642, 0.033, 0.6961], ["O", 0.5428, 0.377, 0.0561], ["La", 0.7443, 0.9707, 0.0655], ["La", 0.5294, 0.5013, 0.6997], ["Lu", 0.6627, 0.3412, 0.197], ["N", 0.3639, 0.6413, 0.2715], ["O", 0.2304, 0.5601, 0.0576], ["O", 0.8985, 0.5478, 0.6273], ["O", 0.2881, 0.3212, 0.0427], ["O", 0.2305, 0.7474, 0.7032], ["La", 0.6461, 0.2377, 0.5112], ["Lu", 0.5688, 0.7225, 0.9105], ["La", 0.9477, 0.7588, 0.3568], ["La", 0.5434, 0.5958, 0.413], ["Lu", 0.3984, 0.2998, 0.4126], ["O", 0.4678, 0.6924, 0.7613], ["O", 0.6146, 0.8971, 0.9066], ["O", 0.3278, 0.9273, 0.505], ["O", 0.9896, 0.309, 0.3082], ["N", 0.81, 0.9277, 0.2402], ["O", 0.5214, 0.4028, 0.3128], ["O", 0.8065, 0.9085, 0.6924], ["O", 0.9627, 0.6602, 0.1346], ["La", 0.7598, 0.6837, 0.149], ["La", 0.8681, 0.1318, 0.2997], ["La", 0.7783, 0.6809, 0.6794], ["Lu", 0.3877, 0.761, 0.6117], ["N", 0.1325, 0.4539, 0.5644], ["O", 0.9437, 0.7297, 0.7809], ["O", 0.5702, 0.7959, 0.547], ["O", 0.997, 0.1192, 0.1279], ["N", 0.259, 0.3768, 0.3227], ["O", 0.7338, 0.6985, 0.3472], ["La", 0.4032, 0.0995, 0.6175], ["La", 0.9654, 0.4738, 0.1985], ["O", 0.2278, 0.0906, 0.2507], ["La", 0.9465, 0.918, 0.8277], ["Lu", 0.6844, 0.4548, 0.954], ["Lu", 0.9033, 0.2242, 0.0156], ["Lu", 0.4471, 0.7661, 0.1568], ["O", 0.0821, 0.5561, 0.8545], ["O", 0.1024, 0.8704, 0.3095], ["O", 0.7447, 0.3018, 0.3533], ["O", 0.758, 0.1913, 0.1217]]}, "run_times": ["r²SCAN and HSE06 on the channel's crystal in our DFT code (4 atoms): 11 s on 16 vCPUs (Intel Xeon).", "melt, quench and vibrations of the glass with PET-MAD, 6 runs (95 atoms): 1,279 to 1,989 s each on 4 vCPUs (AMD EPYC).", "r²SCAN relaxation of the glass in our DFT code, 6 runs (95 atoms): 435 to 1,860 s each on 16 vCPUs (Intel Xeon).", "levels of the glass in our DFT code, once with HSE06 and twice with dielectric-dependent PBE0, 6 runs (95 atoms): 845 to 1,136 s each on 16 vCPUs (Intel Xeon).", "melt and quench of the insulator on the channel with PET-MAD, 10 runs (278 atoms): 510 to 1,710 s each on 16 vCPUs (AMD EPYC, Intel Xeon).", "r²SCAN relaxation of the stack in our DFT code, 10 runs (368 atoms): 792 to 2,317 s each on 16 vCPUs (Intel Xeon)."]}